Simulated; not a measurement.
{"formula": "YAuAl", "space_group": "P-62m", "property": "plasma frequency and Fermi velocity", "method": {"name": "r²SCAN", "program": "The DFT code and BoltzTraP2 26.3.1", "known_error": "In our tests on 28 metals, its plasma frequencies missed the measured ones by 13% in the median and were mostly too high, most of all in the magnets Fe and FeSn, at 1.7 and 2.6 times the measured."}, "notes": ["BoltzTraP2 interpolated the bands from 108 irreducible k-points. The sums over the Fermi surface are at 300 K, without spin–orbit coupling. The plasma frequency is Drude's, unscreened. All electrons are taken to have one mean free path λ, which isn't calculated. Correlations that make electrons heavier are left out."], "caution": "The crystal's structure or ground state is in some doubt; see the notes after the results.", "values": {"plasma_frequency_eV": 3.51, "rms_fermi_velocity_1e5_m_per_s": 4.3, "resistivity_times_mean_free_path_1e-16_ohm_m2": 18.9, "lowest_plasma_frequency_eV": 2.85, "highest_plasma_frequency_eV": 4.56, "resistivity_times_mean_free_path_along_best_axis_1e-16_ohm_m2": 11.4, "resistivity_times_mean_free_path_along_worst_axis_1e-16_ohm_m2": 28.0}, "structure": {"cell": {"a": 7.262, "c": 4.099}, "sites": [["Y", "3f", 0.4147, 0, 0], ["Au", "1a", 0, 0, 0], ["Au", "2d", "1/3", "2/3", 0.5], ["Al", "3g", 0.7613, 0, 0.5]], "relaxed_in": "r²SCAN", "starting_structure": "a calculated one from the Alexandria database"}, "ground_state": {"method": "r²SCAN", "program": "dft", "energy_above_hull_meV_per_atom": 12, "magnetic_order": "none"}, "notes_on_the_results": {"notes": ["The plasma frequency is 2.85 eV in the ab plane and 4.56 along c, with a root mean square of 3.51. On their own k-mesh, these sums have 0.53 states per eV and atom at the Fermi level.", "The resistivity times λ is 28.0 × 10⁻¹⁶ Ω m² in the ab plane and 11.4 along c, with a harmonic mean of 18.9.", "The remaining notes are on the crystal's structure and ground state.", "The crystal lies 12 meV per atom above another structure of this formula, one from the Materials Project in space group Pnma."]}, "run_times": {"this_property": ["r²SCAN single point with band energies (9 atoms, 360 k-points, bands at 48 k-points): 19 s on 4 vCPUs (AMD EPYC).", "r²SCAN single point with band energies, 2 runs (9 atoms, 360 k-points): 11 s (bands at 108 k-points) and 18 s (bands at 320 k-points) on 16 vCPUs.", "BoltzTraP2, band interpolation and Boltzmann transport, 2 runs (9 atoms, 6 bands): 4 s (48 irreducible k-points) and 6 s (108 irreducible k-points) on 4 vCPUs (AMD EPYC).", "Together these used 9.7 vCPU-minutes."]}}